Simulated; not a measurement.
{"formula": "Ba3NiSn4", "space_group": "Pmmn", "property": "relaxed structure and formation energy", "method": {"name": "r²SCAN", "program": "dft", "known_error": "On alloys and other crystals with few anions or none in our tests, it missed measured formation enthalpies by 0.05 eV per atom and volumes by 1.5% on average. Its competing phases and elements may have used any of our builds. Put on one zero, their energies agreed within 0.13 meV per atom in nine of ten, but about one magnetic run in fifty ended in another state."}, "notes": ["A learned potential took the relaxation's first steps, and DFT finished it. No distortion of lower symmetry was looked for, except any that an order of spins or orbitals brings, so the crystal may be unstable against one.", "The values with spin–orbit coupling rest on a further run, with no atom moved. All the others leave it out.", "The hull is built from a list of measured and predicted phases of these elements, in the same method. Most of those were relaxed by a learned potential and then loosely by DFT, which in a few left the potential's cell as it was.", "In our tests the cohesive energies of 22 transition metals missed by 0.4 eV per atom on average, and a compound carries its elements' errors in proportion.", "The states at the Fermi level are averaged over about 0.1 eV.", "A label such as Ba1 counts that element's sites, in the structure's order.", "The formation energy is relative to bcc Ba, ferromagnetic fcc Ni and grey Sn.", "Our list of phases has no other structure of this formula, so none was compared.", "r²SCAN puts grey tin, the reference for Sn, about 0.1 eV per atom too far below white tin, the metal (against the real difference in Mehl et al., arXiv:2010.07168). So a metal's formation energy can be about 0.1 eV too high for each Sn atom, as our fit to measured intermetallics also finds, with a wide scatter. That changes its energy above the hull only where elemental Sn is a competing phase."], "values": {"formation_energy_eV_per_atom": -0.574, "energy_above_hull_meV_per_atom": 122, "cohesive_energy_eV_per_atom": 3.55, "band_gap_eV": 0.0, "states_at_fermi_level_per_eV_per_atom": 0.68, "unenhanced_sommerfeld_coefficient_mJ_per_K2_per_mol_of_atoms": 1.6, "density_g_per_cm3": 5.95, "volume_Å3_per_atom": 32.98, "magnetic_order": "none", "formation_energy_with_spin_orbit_eV_per_atom": -0.575, "band_gap_with_spin_orbit_eV": 0.0, "states_at_fermi_level_with_spin_orbit_per_eV_per_atom": 0.68, "dimensions_of_bonding": 3, "is_polar": false, "nearest_neighbours_Å": {"Ni–Sn": 2.59, "Ba–Ni": 3.29}, "neighbours": {"Ba1": "2 Ni at 3.42 Å, 8 Sn (2 at 3.49, 2 at 3.79 and 4 at 3.87 Å) and 2 Ba at 3.94 Å", "Ba2": "1 Ni at 3.29 Å, 8 Sn at 3.42 to 3.85 Å and 3 Ba (2 at 3.93 and 1 at 3.94 Å)", "Ni": "4 Sn (2 at 2.59 and 2 at 2.62 Å) and 4 Ba (2 at 3.29 and 2 at 3.42 Å)", "Sn1": "1 Ni at 2.59 Å, 3 Sn (2 at 3.08 and 1 at 3.21 Å) and 6 Ba at 3.42 to 3.87 Å", "Sn2": "1 Ni at 2.62 Å, 3 Sn (1 at 3.03 and 2 at 3.08 Å) and 6 Ba at 3.49 to 3.79 Å [1 more Sn at 3.60 Å]"}, "lowest_mixture_of_other_formulas": [{"formula": "BaSn", "space_group": "Cmcm", "share_of_atoms": 0.667, "formation_energy_eV_per_atom": -0.846, "structure_is_from": "the Materials Project"}, {"formula": "Ni3Sn2", "space_group": "Pnma", "share_of_atoms": 0.208, "formation_energy_eV_per_atom": -0.215, "structure_is_from": "the Materials Project"}, {"formula": "BaSn2", "space_group": "P-3m1", "share_of_atoms": 0.125, "formation_energy_eV_per_atom": -0.696, "structure_is_from": "the Materials Project"}], "energy_above_that_mixture_meV_per_atom": 122}, "structure": {"origin_choice": 2, "cell": {"a": 6.631, "b": 12.597, "c": 6.318}, "sites": [["Ba", "2a", 0.25, 0.25, 0.037], ["Ba", "4e", 0.25, 0.5017, 0.6663], ["Ni", "2b", 0.25, 0.75, 0.8284], ["Sn", "4e", 0.25, 0.6226, 0.1503], ["Sn", "4f", 0.5217, 0.25, 0.5097]], "relaxed_in": "r²SCAN", "before_relaxation": {"source": "a calculated one from the Alexandria database", "space_group": "Pmmn", "origin_choice": 2, "cell": {"a": 6.544, "b": 12.763, "c": 6.422}, "sites": [["Ba", "2a", 0.25, 0.25, 0.0306], ["Ba", "4e", 0.25, 0.5052, 0.6719], ["Ni", "2b", 0.25, 0.75, 0.8314], ["Sn", "4e", 0.25, 0.6228, 0.155], ["Sn", "4f", 0.5119, 0.25, 0.5063]]}}, "notes_on_the_results": {"notes": ["No lower state came from starting with parallel or opposed spins."]}, "run_times": {"relaxation_and_ground_state": ["The learned potential PET-OMat, first guess at the structure, which DFT may not use (16 atoms): 11 s on 4 vCPUs (AMD EPYC).", "r²SCAN single point, 2 runs (16 atoms): 10 s (64 k-points, light settings) and 13 s (18 k-points, spin-polarised) on 4 vCPUs (AMD EPYC).", "r²SCAN single point, 8 runs: from 9 s (16 atoms, 180 k-points) to 55 s (32 atoms, 32 k-points, spin-polarised, light settings) on 16 vCPUs, summing to 3.0 min.", "r²SCAN relaxation, 2 runs (16 atoms, 5 steps): 11 s (72 k-points) and 17 s (180 k-points) on 16 vCPUs (AMD EPYC).", "r²SCAN single point with band energies (16 atoms, 100 k-points, bands at 107 k-points): 25 s on 16 vCPUs (AMD EPYC).", "r²SCAN single point with density of states (16 atoms, 75 k-points, 600-point k-mesh for the density of states): 14 s on 16 vCPUs (AMD EPYC).", "r²SCAN+SOC single point with density of states (16 atoms, 75 k-points, 600-point k-mesh for the density of states): 55 s on 16 vCPUs (AMD EPYC).", "Together these used 83 vCPU-minutes."]}}